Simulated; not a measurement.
{"formula": "Ag2In2Te3S", "space_group": "C2", "property": "point defect", "of": {"defect": "interstitial H"}, "method": {"name": "r²SCAN+rVV10 supercell at one k-point, searched from several starting structures in PBEsol, corrected for its size, and set against HSE06's band edges", "program": "VASP 6.6.1, with our DFT code for the band edges and the permittivity, and pydefect 0.10.1 for the correction", "known_error": "Hydrogen's levels were 0.07 eV from measured ones on average in eight semiconductors; formation energies were 0.5 eV off for Schottky and Frenkel pairs, nearly all in halides, and a like calculation of neutral oxygen vacancies was 0.8 eV off."}, "notes": ["Charges from +1 to −1 were calculated, in a supercell of 48 atoms whose images lie 11.8 Å apart. There, at one mean-value k-point, away from Γ, VASP relaxed twelve defect structures with PBEsol, and then, with r²SCAN+rVV10, the best at each charge that the defect held. A relaxation stops, often at its first step in the second functional, once it is predicted to gain under 4 meV more in the first or 8 meV in the second, and that gain is counted. One that runs out of steps may have up to 50 meV left. The size correction (after Kumagai and Oba) uses a static permittivity of 11.6 to 12.4 by axis.", "H₂ is taken as no richer than at 1000 K and 1 bar, and all else is at 0 K. Steam and hydrogen's other gaseous compounds are counted only as solids at 0 K, so in a crystal that hydrogen reduces easily the true formation energy is higher.", "The remaining notes are on the crystal's structure and ground state.", "r²SCAN+rVV10 puts Cu's and Ag's filled d levels too high, so such a compound's gap is typically 0.6 to 1.1 eV too narrow, and can close.", "With spin–orbit coupling a gap in r²SCAN+rVV10 is usually too narrow, so it needn't be nearer the real one than the gap without."], "caution": "Some of these results are doubtful; see the notes after them.", "values": {"host_band_gap_eV": 1.06, "stable_charges": [1, -1], "further_charges_may_be_stable": true, "transition_levels": [{"charges": "+1/-1", "above_valence_band_eV": 0.97, "below_conduction_band_eV": 0.1}], "formation_energy_with_fermi_level_at_valence_band_top_eV": {"+1": 0.8, "-1": 2.73}, "formation_energy_with_fermi_level_in_mid_gap_eV": 1.33, "growth_for_these_energies": {"favours_the_defect": "most", "chemical_potentials_from_elements_at_0_K_eV": {"H": -0.71}, "in_equilibrium_with": ["H₂ gas at 1000 K and 1 bar"]}}, "structure": {"cell": {"a": 13.753, "b": 6.366, "c": 6.272, "beta": 116.12}, "sites": [["Ag", "4c", 0.1113, 0, 0.8247], ["In", "4c", 0.1216, 0.4691, 0.3816], ["Te", "2a", 0, 0.735, 0], ["Te", "4c", 0.248, 0.2225, 0.2353], ["S", "2b", 0, 0.2532, 0.5]], "relaxed_in": "r²SCAN+rVV10", "starting_structure": "a calculated one, made by putting other elements into a structure from the Materials Project or the Crystallography Open Database and relaxing it with the learned potential PET-OMat"}, "ground_state": {"method": "r²SCAN+rVV10", "program": "our DFT code", "energy_above_hull_meV_per_atom": 22, "magnetic_order": "none"}, "notes_on_the_results": {"notes": ["Aligned by the mean electrostatic potential, HSE06's valence-band top lies 0.29 eV below r²SCAN+rVV10's, and its conduction-band bottom 0.18 eV above r²SCAN+rVV10's, whose gap is 0.59 eV with the supercell's settings. These values leave out spin–orbit coupling, which narrows the ground state's gap by 0.11 eV. Unless it is said below, a deep level stays put while those edges move, so its depth changes by that edge's shift.", "The level (+1/−1) takes more than one electron at once, but there the charge 0 lies 0.09 eV higher by a hydrogen-like estimate, so near that a negative U isn't shown.", "At a charge of +1, it has 1 S at 1.35 Å, and one Ag atom has moved 1.0 Å away from it. At a charge of −1, it has 2 In at 1.99 Å.", "The level (+1/−1) lies so near the conduction-band bottom that the charge −1 may not be stable. Only its likeliest places were calculated, so a lower one may have been missed. Only the nearest neighbours are listed, so longer bonds may be left out."]}, "run_times": {"this_property": ["Our DFT code, r²SCAN single point, 2 runs (8 atoms): 9 s (36 k-points) and 50 s (147 k-points) on 4 vCPUs.", "Our DFT code, r²SCAN single point with band energies, 3 runs (8 atoms): from 18 s (96 k-points, bands at 5 k-points) to 88 s (96 k-points, bands at 141 k-points) on 4 vCPUs, summing to 2.1 min.", "Our DFT code, HSE06 single point with band energies (8 atoms, 60 k-points, bands at 1 k-point): 2.1 min on 16 vCPUs (AMD EPYC).", "Our DFT code, HSE06 single point (8 atoms, 60 k-points): 2.0 min on 16 vCPUs (AMD EPYC).", "Our DFT code, r²SCAN DFPT Γ-point phonons, permittivity and Born charges with their ground state (8 atoms, 147 k-points, further k-points of its own for the field's response): 9.1 min on 4 vCPUs (Intel Xeon 6975P-C).", "pydefect, finite-size charge corrections, 14 runs: 2 to 3 s each on 4 vCPUs (AMD EPYC), summing to 30 s.", "Its runs, timed or not, include those on the perfect crystal, and any on an element, but not those behind its hull of competing phases."]}}